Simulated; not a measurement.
{"formula": "Ca2GeO4", "space_group": "I4/mmm", "property": "core-level binding energy in X-ray photoemission", "of": {"line": "O 1s"}, "method": {"name": "HSE06 without the valence electrons' spin–orbit coupling, with a core electron taken out of one atom in a supercell of 63 atoms, and the valence electrons relaxed (ΔSCF)", "program": "dft", "known_error": "In our tests without moments, this calculation in HSE06 missed 25 measured lines of B to Ti by 0.45 eV on average, mostly on the low side."}, "notes": ["The hole leaves the supercell charged. The DFT code adds 0.63 eV for its periodic images, with the electrons' permittivity of 3.7 that it gives in r²SCAN.", "Counted from the valence band's top, an energy tells as much of that top as of the atom's charge, and a spectrum that is counted from the Fermi level would lie higher.", "The sites of O are numbered as the structure lists them, and a value without a site is the mean over its atoms.", "The energies are the calculation's own, with no measured line to set their scale. In the supercell, the DFT code's search for a lower state of the electrons was off. Satellites, vibrations and surfaces are left out.", "The remaining notes are on the crystal's structure and ground state.", "A real form can lie above another if it is made at high pressure or temperature. DFT can also misrank two forms, as r²SCAN puts rutile above anatase, and hcp Co above bcc.", "The gap in r²SCAN is typically 20 to 30% too narrow, by our tests."], "values": {"binding_energy_from_the_valence_band_top_eV": 526.91, "binding_energy_from_the_valence_band_top_by_site_eV": {"O1": 527.29, "O2": 526.54}, "counted_from": "the valence band's top"}, "structure": {"cell": {"a": 3.73, "c": 11.706}, "sites": [["Ca", "4e", 0, 0, 0.3543], ["Ge", "2a", 0, 0, 0], ["O", "4c", 0, 0.5, 0], ["O", "4e", 0, 0, 0.1614]], "relaxed_in": "r²SCAN", "starting_structure": "a calculated one from the Materials Project"}, "ground_state": {"method": "r²SCAN", "program": "dft", "energy_above_hull_meV_per_atom": 99, "magnetic_order": "none"}, "notes_on_the_results": {"notes": ["The same calculation in plain r²SCAN gives a mean of 528.37 eV. Part of that difference is the core's own, and alike in all of the element's crystals.", "The remaining notes are on the crystal's structure and ground state.", "The crystal lies 99 meV per atom above another structure of this formula, a measured one (COD 2104154) in space group Pnma."]}, "run_times": {"this_property": ["HSE06 single point (7 atoms, 72 k-points): 6 s on 16 vCPUs (Intel Xeon).", "r²SCAN DFPT permittivity and Born charges with their ground state (7 atoms, 100 k-points, further k-points of its own for the field's response): 17 s on 4 vCPUs (Intel Xeon).", "pydefect, image-charge correction: 1 s on 4 vCPUs (Intel Xeon).", "HSE06 ΔSCF core-level binding energy from a ground state and a spin-polarised core-hole run, 2 runs (63 atoms, 2×2×2 k-mesh): 15 to 24 min each on 16 vCPUs.", "r²SCAN single point (7 atoms, 72 k-points): 4 s on 4 vCPUs (Intel Xeon).", "r²SCAN ΔSCF core-level binding energy from a ground state and a spin-polarised core-hole run, 2 runs (63 atoms, 2×2×2 k-mesh): 37 to 56 s each on 16 vCPUs (Intel Xeon).", "Together these used 11 vCPU-hours."]}}